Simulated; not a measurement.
{"formula": "PtSb2", "space_group": "Pa-3", "property": "the elastic constants, and the bulk, shear and Young's moduli", "method": {"name": "small strains, starting from the crystal as relaxed in rev-vdW-DF2", "program": "VASP 6.6.1", "run_in": "rev-vdW-DF2", "as_run": ["VASP strained the relaxed crystal, in rev-vdW-DF2."], "in_general": "The cell is strained slightly along each independent direction, its atoms are relaxed, and the elastic constants are read from the stresses, in the ground state's own method and magnetic order. The moduli are Hill's means for a dense polycrystal at 0 K. They say how a perfect crystal gives at first, and nothing of when it yields or breaks. Our DFT code, VASP or ABINIT gives the forces and stresses, and our own scripts fit the constants to them. Outside our DFT code they also relax the atoms, and they correct VASP's stress for its cutoff."}, "notes": ["VASP strained the relaxed crystal, in rev-vdW-DF2."], "values": {"bulk_modulus_in_GPa": 108, "shear_modulus_in_GPa": 57, "Young's_modulus_in_GPa": 146}, "structure": {"cell": {"a": 6.527}, "sites": [["Pt", "4a", 0, 0, 0], ["Sb", "8c", 0.3746, 0.3746, 0.3746]], "relaxed_in": "rev-vdW-DF2", "starting_structure": "a measured one from the Crystallography Open Database"}, "notes_on_the_results": {"notes": ["Elastic constants in GPa (atoms relaxed under strains of about 2%): C₁₁ = 217, C₁₂ = 54.1, C₄₄ = 45.2.", "A polycrystal, by Hill's mean: bulk modulus 108 GPa, shear modulus 57.3 GPa, Young's modulus 146 GPa, Poisson's ratio 0.28."]}, "run_times": {"this_calculation": ["The learned potential PET-OMat, finite-difference Hessian to precondition DFT's relaxation, 2 runs (12 atoms): 7 s each on 4 vCPUs (AMD EPYC).", "VASP, rev-vdW-DF2 relaxation in a fixed cell for the elastic constants, 2 runs (12 atoms, 9×9×9 k-mesh): 29 min (3 steps) and 60 min (4 steps) on 16 vCPUs (AMD EPYC).", "Together these used 24 vCPU-hours."]}}